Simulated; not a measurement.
{"formula": "Fe3Sb4O6F6", "space_group": "R3m", "property": "surface energy and band edges", "of": {"face": "(1 1 -2 0)", "termination": "half a plane of Sb, with OF0.5 (out of O2F2) at 0.38 Å, half a plane of FeSb2O2 at 1.85 Å, OF1.5 (out of O2F2) at 3.32 Å, half a plane of Sb at 3.69 Å and Fe2F2 at 4.79 Å beneath it as cut"}, "method": {"name": "r²SCAN+U (U = 2.5 eV on Fe) on a slab", "program": "dft"}, "notes": ["Those differ slightly, which adds to the error of any difference between the runs, and can by itself fail a check.", "The cut isn't flat, but goes round some atoms.", "In the slab, the orbitals that have a U started from the crystal's own filling. The free atoms were slightly shaken. The outer ions' other fillings weren't searched, and one may lie lower.", "The slab is bare and stoichiometric. A learned potential (PET-OMat) chose its cut and starting positions, from which r²SCAN+U relaxed it, with its middle held.", "The values leave out spin–orbit coupling.", "The remaining notes are on the crystal's structure and ground state.", "In our tests on oxides, the gap in r²SCAN with a U missed measured ones by 0.5 eV on average, and was about as often too wide as too narrow.", "r²SCAN+U can choose the wrong magnetic order, or give one to a crystal that really has none.", "With a U, an order of the d orbitals can distort a crystal far more than it really does."], "caution": "Some of these results are doubtful; see the notes after them.", "structure": {"cell": {"a": 11.791, "c": 7.104}, "sites": [["Fe", "9b", 0.1654, 0.8346, 0], ["Sb", "3a", 0, 0, 0.9845], ["Sb", "9b", 0.1043, 0.8957, 0.5598], ["O", "9b", 0.0813, 0.9187, 0.8322], ["O", "9b", 0.2519, 0.7481, 0.1675], ["F", "18c", 0.001, 0.2546, 0.1714]], "relaxed_in": "r²SCAN+U (U = 2.5 eV on Fe)", "starting_structure": "a calculated one from the Open Quantum Materials Database", "slab": {"atoms": 76, "thickness_A": 11.8, "surface_cell": {"a": 8.29, "b": 11.66, "gamma": 89.1}}}, "values": {"surface_energy_J_per_m2": null, "ionisation_energy_eV": null, "electron_affinity_eV": null}, "ground_state": {"method": "r²SCAN+U", "program": "dft", "energy_above_hull_meV_per_atom": 7, "magnetic_order": "antiferromagnetic"}, "notes_on_the_results": {"notes": ["The slab, or the cell that it's set against, may not have kept the crystal's state of spins and orbitals. So its figures are unreliable, and none is given as a value.", "The cut breaks 4.1 Fe–F (2.08 Å) and 4.1 Fe–O (2.09 to 2.13 Å) bonds per nm², for the two new faces together.", "The remaining notes are on the crystal's structure and ground state.", "The crystal's relaxation began in space group I-43m with 19 atoms in the primitive cell, and didn't keep that symmetry."], "on_the_method": {"known_error": "None applies, since it gives no value."}}, "run_times": {"this_property": ["The learned potential PET-OMat, first guess at the structure, which DFT may not use (38 atoms): 13 s on 4 vCPUs (AMD EPYC).", "The learned potential PET-OMat, screening and relaxations of candidate slabs, 7 runs: from 10 s (at most 96 atoms) to 14 min (at most 200 atoms, 9 faces) on 16 vCPUs, summing to 33 min.", "r²SCAN+U single point, 12 runs (spin-polarised): from 16 s (38 atoms, 3×3×3 k-mesh) to 37 min (190 atoms, 4 k-points, cell with vacuum) on 16 vCPUs, summing to 77 min.", "r²SCAN+U single point (190 atoms, 20 k-points, spin-polarised, cell with vacuum): 77 min on 32 vCPUs (Intel Xeon).", "r²SCAN+U relaxation in a fixed cell, 7 runs (spin-polarised): from 5.2 min (38 atoms, 32 k-points, 18 steps) to 40 min (114 atoms, 4 k-points, cell with vacuum, 11 steps) on 16 vCPUs, summing to 1.9 h.", "r²SCAN+U single point, 2 runs (190 atoms, 4 k-points, spin-polarised, cell with vacuum): 39 min to 5.1 h each on 32 vCPUs.", "r²SCAN+U single point, with its SCF unconverged (190 atoms, 4 k-points, spin-polarised, cell with vacuum): 33 min on 32 vCPUs (AMD EPYC).", "r²SCAN+U single point, out of memory, 2 runs (190 atoms, spin-polarised, cell with vacuum): 16 s (20 k-points) and 34 s (4 k-points) on 32 vCPUs (Intel Xeon).", "r²SCAN+U single point with band energies (38 atoms, 3×3×3 k-mesh, bands at 1 k-point, spin-polarised): 16 s on 16 vCPUs (Intel Xeon).", "HSE06 single point (38 atoms, 3×3×3 k-mesh, spin-polarised): 1.9 min on 16 vCPUs (AMD EPYC).", "PBEsol+U single point, 2 runs (38 atoms, 4 k-points, spin-polarised): 11 to 13 s each on 4 vCPUs (AMD EPYC).", "PBEsol+U search for the lowest filling of the orbitals (38 atoms, 4 k-points, spin-polarised, light settings): 2.4 min on 4 vCPUs (AMD EPYC).", "HSE06 single point (38 atoms, 3×3×3 k-mesh, spin-polarised): 3.9 min on 32 vCPUs (AMD EPYC).", "Together these used 306 vCPU-hours.", "These runs were for 6 cuts of its faces together."]}}